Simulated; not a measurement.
{"formula": "Mn", "space_group": "Cmcm", "property": "magnetic ordering temperature, exchange couplings and magnons", "method": {"name": "r²SCAN linear response, with a classical Monte Carlo", "program": "The DFT code and UppASD 6.0.2"}, "notes": ["The spins are turned slightly, with all the electrons free to relax, and the energy is mapped on E = −Σ J e·e over pairs of unit vectors, so a positive J favours parallel spins.", "The model leaves out anisotropy, which can hold a collinear order against a small gain.", "The Curie–Weiss temperature is much rougher than an ordering temperature, and can have the wrong sign where couplings compete.", "A coupling's neighbours are the number of such pairs that an atom of its first site has, on average.", "The remaining notes are on the crystal's structure and ground state.", "r²SCAN can give a metal moments that are too large, or that the real one lacks, and can choose the wrong order.", "r²SCAN's large moments on Mn made several metals' volumes over 5% too large in our tests."], "caution": "Some of these results are doubtful; see the notes after them.", "structure": {"cell": {"a": 2.822, "b": 4.683, "c": 4.443}, "sites": [["Mn", "4c", 0, 0.1907, 0.25]], "relaxed_in": "r²SCAN", "starting_structure": "a calculated one from the Alexandria database"}, "values": {"neel_temperature_K": null, "mean_field_temperature_K": null, "curie_weiss_temperature_K": -2070, "model_keeps_the_order": false, "magnon_bandwidth_meV": null, "mean_spins_with_what_they_induce_μB": {"Mn": 3.82}, "chief_couplings": [{"pair": "Mn–Mn", "distance_Å": 2.69, "neighbours": 4, "spins": "opposed", "J_meV": -35.1}, {"pair": "Mn–Mn", "distance_Å": 2.73, "neighbours": 4, "spins": "opposed", "J_meV": -7.7}, {"pair": "Mn–Mn", "distance_Å": 2.82, "neighbours": 2, "spins": "parallel", "J_meV": -86.2}, {"pair": "Mn–Mn", "distance_Å": 2.85, "neighbours": 2, "spins": "parallel", "J_meV": 13.2}, {"pair": "Mn–Mn", "distance_Å": 3.65, "neighbours": 2, "spins": "parallel", "J_meV": 7.6}, {"pair": "Mn–Mn", "distance_Å": 4.01, "neighbours": 4, "spins": "parallel", "J_meV": 5.3}, {"pair": "Mn–Mn", "distance_Å": 4.61, "neighbours": 4, "spins": "parallel", "J_meV": -14.9}, {"pair": "Mn–Mn", "distance_Å": 4.81, "neighbours": 4, "spins": "opposed", "J_meV": -12.8}, {"pair": "Mn–Mn", "distance_Å": 4.84, "neighbours": 4, "spins": "opposed", "J_meV": -12.5}, {"pair": "Mn–Mn", "distance_Å": 5.64, "neighbours": 2, "spins": "parallel", "J_meV": 16.2}]}, "ground_state": {"method": "r²SCAN", "program": "dft", "energy_above_hull_meV_per_atom": 0, "magnetic_order": "antiferromagnetic"}, "notes_on_the_results": {"notes": ["In this calculation it is a metal.", "All of one atom's couplings add up to: Mn +138 meV. In such a sum each counts as positive where it favours this order. The model fades them out between 12 and 24 Å, and each sum is of the faded ones, though the chief couplings are given whole. In the model, parallel spins lie 336 meV per spin above this order, with the structure held.", "Cooled in UppASD, the model ends in a spiral or canted state, 110 meV per spin below this order. That gain is 61.7% of the cooled state's energy. In that state the Mn–Mn pairs at 2.69 Å that are opposed in this order have a mean cosine of +0.06, and the Mn–Mn pairs at 2.82 Å that are parallel in this order have a mean cosine of −0.99.", "In a classical Monte Carlo (UppASD) the cooled state orders at 978 K, against 1370 K in mean field. Since that state isn't the collinear order that was calculated, neither of its temperatures is given as a value. Couplings from small turns may not hold so far from the calculated order, so they suggest only that turning some spins would lower it.", "The response is on a k-mesh of 1,782 points, with a smearing of 0.1 eV.", "A metal's distant couplings converge slowly. In our test on 142 metals of up to 16 atoms, by the force theorem, a k-mesh 1.5 times as fine, with the couplings faded out by 36 Å, changed the mean-field temperature by a median 1%. It changed those stiffnesses and magnon speeds that we would give as values by a median 3%, and one in ten by over 14%, and it reversed the order's stability against small turns in 9 of the metals.", "The remaining notes are on the crystal's structure and ground state.", "The crystal's relaxation began in space group P6_3/mmc with 2 atoms in the primitive cell, and didn't keep that symmetry."]}, "run_times": {"this_property": ["r²SCAN single point (4 atoms, 240 k-points, spin-polarised, light settings): 8 s on 4 vCPUs (AMD EPYC).", "r²SCAN single point with exchange couplings (4 atoms, 1,782 k-points, spin-polarised): 24 min on 8 vCPUs (Intel Xeon).", "UppASD, classical Heisenberg Monte Carlo temperature scan with the model's ground state (4 spins and 7,876 couplings per cell, supercells of some thousands of spins): 17 min on 4 vCPUs (AMD EPYC).", "Together these used 4.4 vCPU-hours."]}}